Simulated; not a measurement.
{"formula": "K2S2O6", "space_group": "P321", "property": "electric field gradients and quadrupole couplings", "method": {"name": "r²SCAN", "program": "dft", "known_error": "In our tests on 74 crystals, 83 quadrupole couplings of various elements lay typically 10% from the measured ones, and within 25% four times in five, though small ones can be far off."}, "notes": ["The gradients are for atoms at rest. Vzz is the tensor's principal value of largest size. A coupling is the size of eQVzz/h, for the isotope's tabulated quadrupole moment Q (Stone, IAEA, INDC(NDS)-0833, 2021). A site's number counts its element's sites in the structure's order.", "The remaining notes are on the crystal's structure and ground state.", "The gap in r²SCAN is typically 20 to 30% too narrow, by our tests."], "caution": "The crystal's structure or ground state is in some doubt; see the notes after the results.", "structure": {"cell": {"a": 9.763, "c": 6.31}, "sites": [["K", "3e", 0.2903, 0, 0], ["K", "3f", 0.616, 0, 0.5], ["S", "2c", 0, 0, 0.3263], ["S", "2d", "1/3", "2/3", 0.1057], ["S", "2d", "1/3", "2/3", 0.7623], ["O", "6g", 0.0259, 0.8703, 0.2658], ["O", "6g", 0.1672, 0.6011, 0.1615], ["O", "6g", 0.3015, 0.7928, 0.7018]], "relaxed_in": "r²SCAN", "starting_structure": "a calculated one from the Materials Project"}, "values": {"sites": {"K1": {"Vzz_1e21_V_per_m2": -1.23, "asymmetry": 0.72, "Vzz_axis": "at right angles to c", "isotope": "39K", "quadrupole_coupling_size_MHz": 1.79, "highest_NQR_line_MHz": 0.97}, "K2": {"Vzz_1e21_V_per_m2": -0.48, "asymmetry": 0.52, "Vzz_axis": "at 21° to its shortest bond (to O)", "isotope": "39K", "quadrupole_coupling_size_MHz": 0.7, "highest_NQR_line_MHz": 0.366}, "S1": {"Vzz_1e21_V_per_m2": -0.48, "asymmetry": 0.0, "isotope": "33S", "quadrupole_coupling_size_MHz": 0.81, "highest_NQR_line_MHz": 0.405}, "S2": {"Vzz_1e21_V_per_m2": 0.2, "asymmetry": 0.0, "isotope": "33S", "quadrupole_coupling_size_MHz": 0.34, "highest_NQR_line_MHz": 0.17}, "S3": {"Vzz_1e21_V_per_m2": -0.9, "asymmetry": 0.0, "isotope": "33S", "quadrupole_coupling_size_MHz": 1.51, "highest_NQR_line_MHz": 0.754}, "O1": {"Vzz_1e21_V_per_m2": 12.1, "asymmetry": 0.25, "isotope": "17O", "quadrupole_coupling_size_MHz": 7.48, "highest_NQR_line_MHz": 2.22}, "O2": {"Vzz_1e21_V_per_m2": 11.9, "asymmetry": 0.28, "isotope": "17O", "quadrupole_coupling_size_MHz": 7.39, "highest_NQR_line_MHz": 2.18}, "O3": {"Vzz_1e21_V_per_m2": 12.0, "asymmetry": 0.27, "isotope": "17O", "quadrupole_coupling_size_MHz": 7.46, "highest_NQR_line_MHz": 2.21}}}, "ground_state": {"method": "r²SCAN", "program": "dft", "energy_above_hull_meV_per_atom": 27, "magnetic_order": "none"}, "notes_on_the_results": {"notes": ["The remaining notes are on the crystal's structure and ground state.", "The crystal's relaxation moved far from the starting structure."]}, "run_times": {"this_property": ["r²SCAN single point with electric field gradients (30 atoms, 72 k-points): 28 s on 4 vCPUs (AMD EPYC)."]}}